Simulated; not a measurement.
{"formula": "Li2Nb4O11", "space_group": "C2/c", "property": "band gap under pressure", "method": {"name": "r²SCAN, from cells of slightly less and more volume with the shape and atoms relaxed, at 0 K", "program": "dft", "known_error": "In our tests of r²SCAN on nine mostly stiff crystals without moments, the gap's dE/d ln V was on average 1.0 eV from the measured one and its dE/dP 7 meV per GPa, though a soft crystal's error per GPa can be many times that."}, "notes": ["The remaining notes are on the crystal's structure and ground state.", "In a wide-gap oxide of Ti, V, Nb, Ta, Mo or W, the gap in r²SCAN is typically 0 to 15% below the measured edge of absorption, by our tests."], "caution": "Some of these results are doubtful; see the notes after them.", "values": {"gap_slope_with_pressure_meV_per_GPa": null, "gap_slope_with_log_volume_eV": null, "least_direct_gap_slope_with_log_volume_eV": -2.35, "hydrostatic_bulk_modulus_GPa": 144}, "structure": {"cell": {"a": 10.968, "b": 6.156, "c": 12.712, "beta": 106.84}, "sites": [["Li", "8f", 0.1075, 0.2563, 0.5588], ["Nb", "4c", 0.25, 0.25, 0], ["Nb", "4e", 0, 0.617, 0.25], ["Nb", "8f", 0.1755, 0.0749, 0.2486], ["O", "4e", 0, 0.9913, 0.25], ["O", "8f", 0.077, 0.3374, 0.9079], ["O", "8f", 0.1152, 0.3656, 0.2474], ["O", "8f", 0.1576, 0.2532, 0.7206], ["O", "8f", 0.1693, 0.0731, 0.0935], ["O", "8f", 0.2465, 0.0093, 0.4058]], "relaxed_in": "r²SCAN", "starting_structure": "a calculated one from the Materials Project"}, "ground_state": {"method": "r²SCAN", "program": "dft", "energy_above_hull_meV_per_atom": 47, "band_gap_eV": 3.14, "magnetic_order": "none"}, "notes_on_the_results": {"notes": ["With 2% less and more volume (steps of 0.02 in ln V), and the shape and atoms relaxed, the pressure changes by +2.99 and −2.75 GPa, which is a bulk modulus of 144 GPa. Each 1% of volume changes a by 0.63%, b by 0.06% and c by 0.34%, and the angles too.", "The r²SCAN gap changes by +18 meV when squeezed and by 0 meV when stretched. Those make no single slope, as the bottom of the conduction bands moves to another k-point when squeezed. The squeezed side alone gives a dE/d ln V of −0.91 eV and the stretched side −0.01, and neither counts as a result.", "The least direct gap changes by +47 meV when squeezed and by −47 meV when stretched, so its dE/d ln V is −2.35 eV and its dE/dP is 16.4 meV per GPa."]}, "run_times": {"this_property": ["r²SCAN relaxation in a fixed cell, 9 runs (34 atoms, 100 k-points): from 18 s (1 step) to 58 s (6 steps) on 16 vCPUs (AMD EPYC), summing to 5.4 min.", "r²SCAN single point with band energies, 3 runs (34 atoms, bands at 32 k-points): from 11 s to 14 s (both of those: 30 k-points) on 16 vCPUs (AMD EPYC), summing to 38 s.", "Together these used 96 vCPU-minutes."]}}